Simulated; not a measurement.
{"formula": "TlBr", "space_group": "Pm-3m", "property": "relaxed structure and ground state", "method": {"name": "vdW-DF3-opt2", "program": "VASP 6.6.1", "in_general": "The crystal is relaxed with density functional theory in VASP, a plane-wave PAW code, using vdW-DF3-opt2, a nonlocal van der Waals functional, with spin. DFT starts from a learned potential's guess (PET-MAD or PET-OMat) where that lies near the starting structure, and from the starting structure too where the guess goes far. A few collinear magnetic orders are tried wherever a moment survives, and the relaxation keeps the starting symmetry unless such an order lowers it. All this is at 0 K, for perfectly ordered crystals, without zero-point energy, spin–orbit coupling or a Hubbard U. VASP gives the energies, forces and stresses, and our own optimiser moves the atoms and the cell, with the stress corrected for the finite cutoff.", "caveats": ["Spin–orbit coupling, which is left out, may narrow this gap. In our tests on 202 insulators with thallium, pooled over methods from PBE and r²SCAN to hybrids and G₀W₀, it took 0.15 eV off the gap in the median, and up to 1.0."]}, "values": {"volume_Å3_per_atom": 30.98, "density_g_per_cm3": 7.62, "formation_energy_eV_per_atom": -0.846, "band_gap_eV": 1.75, "least_direct_gap_eV": 1.75, "magnetic_order": "none"}, "structure": {"cell": {"a": 3.957}, "sites": [["Tl", "1a", 0, 0, 0], ["Br", "1b", 0.5, 0.5, 0.5]], "relaxed_in": "vdW-DF3-opt2", "starting_structure": "a measured one from the Crystallography Open Database", "before_relaxation": {"space_group": "Pm-3m", "cell": {"a": 3.98}, "sites": [["Tl", "1a", 0, 0, 0], ["Br", "1b", 0.5, 0.5, 0.5]]}}, "measured": ["Measured at an unlisted temperature: a = 3.980 Å (Wyckoff, Crystal Structures, volume 1, 1963; COD 9008825). The relaxed volume is 1.7% smaller."], "notes_on_the_results": {"notes": ["Relaxed TlBr: space group Pm-3m, 2 atoms in the primitive cell, 30.98 Å³ per atom, 7.62 g/cm³", "Neighbours: Tl has 8 Br at 3.43 Å [TlBr₈ cube]. Br has 8 Tl at 3.43 Å. The shortest Tl–Tl distance is 3.96 Å.", "Formation energy: −0.846 eV per atom, from hcp Tl (space group P6_3/mmc) and solid Br₂ (space group Cmce).", "Magnetism: no moments survive from a start with parallel spins.", "Band gap (vdW-DF3-opt2): 1.75 eV, direct, at X. Spin–orbit coupling, which is left out, may narrow this gap. In our tests on 202 insulators with thallium, pooled over methods from PBE and r²SCAN to hybrids and G₀W₀, it took 0.15 eV off the gap in the median, and up to 1.0."]}, "run_times": {"this_calculation": ["VASP, vdW-DF3-opt2 single point (2 atoms, 5×5×5 k-mesh, spin-polarised, light settings): 30 s on 16 vCPUs (AMD EPYC).", "The learned potential PET-OMat, finite-difference Hessian to precondition DFT's relaxation, 2 runs (2 atoms): 8 to 9 s each on 4 vCPUs (AMD EPYC).", "VASP, vdW-DF3-opt2 relaxation, 2 runs (2 atoms): 24 s (5×5×5 k-mesh, 4 steps) and 30 s (500 k-points, 3 steps) on 16 vCPUs.", "VASP, vdW-DF3-opt2 single point with band energies (2 atoms, 128 k-points, bands at 49 k-points): 25 s on 16 vCPUs (Intel Xeon).", "Together these used 30 vCPU-minutes."]}}